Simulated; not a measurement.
{"formula": "SrLaMnTiO6", "space_group": "Pc", "property": "effective masses", "method": {"name": "r²SCAN+U without spin–orbit coupling or phonons, as the bare bands' conductivity masses, averaged over each edge's carriers at 300 K", "program": "The DFT code and BoltzTraP2 26.3.1", "known_error": "We have no test on magnets, whose masses depend strongly on the functional and the U."}, "notes": ["A carrier's mass is the harmonic mean over directions.", "The distance to the next band is the least at one k-point, among the states within 0.1 eV of the edge.", "The moments are held in their order, which a real crystal may have lost at 300 K. Another order, even of nearly the same energy, can halve or double a heavy mass.", "Values are capped at 50 mₑ. A heavier mass is only rough, and the interpolation's noise can make it far too light.", "These masses can depend strongly on the U, and with the same U two codes differed by a quarter in one of our tests. Real carriers in such a crystal may hop as small polarons, which are left out.", "The remaining notes are on the crystal's structure and ground state.", "In our tests on oxides, the gap in r²SCAN with a U missed measured ones by 0.5 eV on average, and was about as often too wide as too narrow.", "r²SCAN+U can choose the wrong magnetic order, or give one to a crystal that really has none."], "caution": "Some of these results are doubtful; see the notes after them.", "structure": {"cell": {"a": 5.631, "b": 5.613, "c": 9.433, "beta": 126.07}, "sites": [["Sr", "2a", 0, 0.2352, 0], ["La", "2a", 0.4915, 0.273, 0.4995], ["Mn", "2a", 0.7462, 0.248, 0.2494], ["Ti", "2a", 0.2487, 0.2473, 0.7504], ["O", "2a", 0.0248, 0.4769, 0.7806], ["O", "2a", 0.0687, 0.0195, 0.2842], ["O", "2a", 0.4455, 0.5083, 0.7178], ["O", "2a", 0.4816, 0.033, 0.7139], ["O", "2a", 0.5598, 0.2599, 0.0049], ["O", "2a", 0.9247, 0.2425, 0.4939]], "relaxed_in": "r²SCAN+U (U = 1.7 eV on Mn and 1.4 eV on Ti)", "starting_structure": "a calculated one from the Materials Project"}, "values": {"electron_mass_mₑ": 1.1, "electron_masses_by_direction_mₑ": {"along b": 0.96, "at 4° from a": 0.99, "at 4° from the normal to the ab plane": 1.3}, "electron_density_of_states_mass_mₑ": 0.99, "effective_density_of_conduction_states_at_300_K_per_cm3": 2.5e+19, "distance_to_the_next_conduction_band_of_its_spin_eV": 0.2, "hole_mass_mₑ": 0.89, "hole_masses_by_direction_mₑ": {"along b": 0.57, "along a": 0.62, "normal to the ab plane": "over 50"}, "hole_density_of_states_mass_mₑ": 2.9, "effective_density_of_valence_states_at_300_K_per_cm3": 1.2e+20, "distance_to_the_next_valence_band_of_its_spin_eV": 0.0}, "ground_state": {"method": "r²SCAN+U", "program": "dft", "energy_above_hull_meV_per_atom": 29, "magnetic_order": "antiferromagnetic"}, "notes_on_the_results": {"notes": ["Holes: 0.57 mₑ along b, 0.62 along a and 350 normal to the ab plane, with a harmonic mean of 0.89. Their density-of-states mass, with all bands and valleys, is 2.90 mₑ. At the edge's own wavevector, the next band of its spin lies 0.02 eV lower. Among the states within 0.1 eV of the edge, that vertical distance falls to zero.", "The gap of these bands, 0.67 eV, is well under HSE06's, 2.02, but HSE06 can overstate the gaps of such compounds, so either may be the nearer.", "The magnetic cell is twice as large as the crystal's primitive cell. That folds the bands, so the next band can be the same one, brought from another wavevector.", "The remaining notes are on the crystal's structure and ground state.", "Another structure of this formula, one from the Materials Project in space group P2/c, lies 19 meV per atom below the crystal."]}, "run_times": {"this_property": ["r²SCAN+U single point with band energies, 5 runs (40 atoms, 75 k-points, spin-polarised): from 2.0 min (bands at 37 k-points) to 14 min (bands at 320 k-points) on 16 vCPUs (Intel Xeon), summing to 45 min.", "BoltzTraP2, band interpolation and Boltzmann transport (40 atoms, 8 bands, 508 irreducible k-points): 4 s on 4 vCPUs (AMD EPYC).", "Together these used 12 vCPU-hours."]}}